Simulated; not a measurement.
{"formula": "CsRb2NpF8", "space_group": "I-4m2", "property": "effective masses", "method": {"name": "r²SCAN without spin–orbit coupling or phonons, as the bare bands' conductivity masses, averaged over each edge's carriers at 300 K", "program": "The DFT code and BoltzTraP2 26.3.1"}, "notes": ["A carrier's mass is the harmonic mean over directions.", "The distance to the next band is the least at one k-point, among the states within 0.1 eV of the edge.", "A density-of-states mass is that of one band with both spins which would hold as many carriers.", "The moments are held in their order, which a real crystal may have lost at 300 K. Another order, even of nearly the same energy, can halve or double a heavy mass.", "Values are capped at 50 mₑ. A heavier mass is only rough, and the interpolation's noise can make it far too light.", "In reality an actinide's 5f bands are much changed by spin–orbit coupling and by correlation, which are left out, so the figures for any edge that is made of them are only a rough guide.", "Coordinates of k are in the reciprocal axes of the conventional cell.", "The remaining notes are on the crystal's structure and ground state.", "A partly filled 5f shell has several states in r²SCAN, and a calculation can end in one that is up to 0.1 eV per atom above the lowest, with another gap and another ranking of the magnetic orders.", "The ground state's moments on neptunium are the spins alone, without the orbital moments that spin–orbit coupling brings. The real moments on neptunium, and their order, may be quite different, or they may vanish.", "r²SCAN puts the filled 5f levels of neptunium too high and the empty ones too low, so the real gap may be much wider than r²SCAN's, as it was by 1.5 to 2 eV in our tests of three dioxides.", "r²SCAN can choose the wrong magnetic order, or give one to a crystal that really has none."], "caution": "Some of these results are doubtful; see the notes after them.", "values": {"electron_mass_mₑ": "over 50", "electron_masses_by_direction_mₑ": {"in the ab plane": "over 50", "along c": "over 50"}, "electron_density_of_states_mass_mₑ": 16, "effective_density_of_conduction_states_at_300_K_per_cm3": 1.5e+21, "conduction_bottom_at": "Γ", "distance_to_the_next_conduction_band_of_its_spin_eV": 0.35, "distance_to_the_conduction_bottom_of_the_other_spin_eV": 1.33, "hole_mass_mₑ": "over 50", "hole_masses_by_direction_mₑ": {"in the ab plane": "over 50", "along c": "over 50"}, "hole_density_of_states_mass_mₑ": 27, "effective_density_of_valence_states_at_300_K_per_cm3": 3.6e+21, "valence_top_at": "zone-boundary point k = (0.5, 0.5, 0)", "distance_to_the_next_valence_band_of_its_spin_eV": 0.0, "distance_to_the_valence_top_of_the_other_spin_eV": 1.68}, "structure": {"cell": {"a": 6.205, "c": 12.547}, "sites": [["Cs", "2a", 0, 0, 0], ["Rb", "2b", 0, 0, 0.5], ["Rb", "2c", 0, 0.5, 0.25], ["Np", "2d", 0, 0.5, 0.75], ["F", "16j", 0.202, 0.2927, 0.6497]], "relaxed_in": "r²SCAN", "starting_structure": "a calculated one from the Alexandria database"}, "ground_state": {"method": "r²SCAN", "program": "dft", "energy_above_hull_meV_per_atom": 6, "magnetic_order": "ferromagnetic", "kind_of_order_is_decided_in_this_method": false}, "notes_on_the_results": {"notes": ["Electrons, whose edge lies at Γ: 230 mₑ in the ab plane and 72 along c, with a harmonic mean of 130. Their density-of-states mass, that of one band with both spins which would hold as many carriers as all their valleys do, is 15.6 mₑ. At the edge's own wavevector, the next band of its spin lies 0.41 eV higher. Among the states within 0.1 eV of the edge, that vertical distance falls to about 0.35 eV. The other spin's edge lies about 1.33 eV higher.", "The valence band comes within 0.02 eV of its top at Γ too.", "Holes, whose edge lies at the zone-boundary point k = (0.5, 0.5, 0): 80 mₑ in the ab plane and 570 along c, with a harmonic mean of 110. Their band comes within 0.02 eV of that edge at Γ, where the gap counts as direct. Their density-of-states mass, that of one band with both spins which would hold as many carriers as all their valleys do, is 27.5 mₑ. At the edge's own wavevector, the next band of its spin lies 0.01 eV lower. Among the states within 0.1 eV of the edge, that vertical distance falls to zero. The other spin's edge lies about 1.68 eV lower.", "The gap of these bands, 0.90 eV, is well under HSE06's, 3.38, so their edges may be other states than the real ones, or have other shapes.", "The remaining notes are on the crystal's structure and ground state.", "The magnetic order is undecided, since the lowest states are too close to rank with confidence."], "on_the_method": {"known_error": "We have no test on magnets or on bands as narrow as its electrons' and holes', whose masses depend strongly on the functional, and whose real carriers often hop as small polarons."}}, "run_times": {"this_property": ["r²SCAN single point with band energies, 4 runs (12 atoms, 144 k-points, spin-polarised): from 29 s (bands at 30 k-points) to 94 s (bands at 320 k-points) on 16 vCPUs (Intel Xeon), summing to 4.0 min.", "r²SCAN single point with band energies (12 atoms, 144 k-points, bands at 1 k-point, spin-polarised): 91 s on 4 vCPUs (Intel Xeon).", "BoltzTraP2, band interpolation and Boltzmann transport (12 atoms, 5 bands, 30 irreducible k-points): 3 s on 4 vCPUs (AMD EPYC).", "Together these used 71 vCPU-minutes."]}}